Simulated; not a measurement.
{"formula": "Sr2FeWO6", "space_group": "P-1", "property": "band gap and magnetic moments under pressure", "method": {"name": "r²SCAN+U (U = 2.5 eV on Fe and 3 eV on W), from cells of slightly less and more volume with the shape and atoms relaxed, at 0 K", "program": "dft", "known_error": "In our tests of r²SCAN on nine mostly stiff crystals without moments, the gap's dE/d ln V was on average 1.0 eV from the measured one and its dE/dP 7 meV per GPa, though a soft crystal's error per GPa can be many times that, and those tests say nothing of a magnet's slopes."}, "notes": ["The slopes leave out spin–orbit coupling, which can change them.", "The remaining notes are on the crystal's structure and ground state.", "In our tests on oxides, the gap in r²SCAN with a U missed measured ones by 0.5 eV on average, and was about as often too wide as too narrow.", "r²SCAN+U can choose the wrong magnetic order, or give one to a crystal that really has none."], "caution": "Some of these results are doubtful; see the notes after them.", "values": {"gap_slope_with_pressure_meV_per_GPa": null, "gap_slope_with_log_volume_eV": null, "least_direct_gap_slope_with_log_volume_eV": null, "log_moment_slope_with_log_volume": null, "hydrostatic_bulk_modulus_GPa": null}, "structure": {"cell": {"a": 5.578, "b": 5.662, "c": 9.701, "alpha": 89.45, "beta": 73.37, "gamma": 60.85}, "sites": [["Sr", "2i", 0.2422, 0.3795, 0.1267], ["Sr", "2i", 0.2523, 0.8744, 0.6218], ["Fe", "1a", 0, 0, 0], ["Fe", "1g", 0, 0.5, 0.5], ["W", "2i", 0.4943, 0.7521, 0.2485], ["O", "2i", 0.201, 0.8559, 0.1537], ["O", "2i", 0.2299, 0.3471, 0.6524], ["O", "2i", 0.2408, 0.0931, 0.3791], ["O", "2i", 0.2629, 0.5914, 0.8801], ["O", "2i", 0.3095, 0.583, 0.3807], ["O", "2i", 0.3294, 0.0866, 0.8838]], "relaxed_in": "r²SCAN+U (U = 2.5 eV on Fe and 3 eV on W)", "starting_structure": "a calculated one from the Materials Project"}, "ground_state": {"method": "r²SCAN+U", "program": "dft", "energy_above_hull_meV_per_atom": 0, "band_gap_eV": 1.71, "band_gap_with_spin_orbit_eV": 1.68, "magnetic_order": "antiferromagnetic"}, "notes_on_the_results": {"notes": ["Under pressure the cell has a strain that costs next to nothing, so no slope is given.", "Its elastic constants didn't settle whether the structure is mechanically stable, and these results are for it with its symmetry kept.", "The remaining notes are on the crystal's structure and ground state.", "The crystal's relaxation began in space group P1 with 20 atoms in the primitive cell, and ended within 0.03 Å of the higher symmetry of space group P-1.", "The lowest calculated mixture of competing phases rests on the fitted energy of Fe, with which that metal's compounds are usually off by 0.1 eV for each of its atoms, and seldom by over 0.3. Alloys and other metal-rich compounds of Fe are left out in r²SCAN+U, and one of them might lower the mixture."]}, "run_times": {"this_property": ["r²SCAN+U relaxation in a fixed cell, 7 runs (40 atoms, 84 k-points, spin-polarised): from 17 min (5 steps) to 36 min (9 steps) on 16 vCPUs (Intel Xeon), summing to 2.8 h."]}}